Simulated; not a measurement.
{"formula": "CsPb2GaF8", "space_group": "P-1", "property": "effective masses", "method": {"name": "r²SCAN without spin–orbit coupling or phonons, as the bare bands' conductivity masses, averaged over each edge's carriers at 300 K", "program": "The DFT code and BoltzTraP2 26.3.1"}, "notes": ["A carrier's mass is the harmonic mean over directions.", "The distance to the next band is the least at one k-point, among the states within 0.1 eV of the edge.", "Spin–orbit coupling on its heavy atoms can change the masses markedly.", "Coordinates of k are in the reciprocal axes of the conventional cell.", "The remaining notes are on the crystal's structure and ground state.", "Without spin–orbit coupling, the gap in r²SCAN of a halide of Tl or Pb is typically about 10% too narrow.", "With spin–orbit coupling a gap in r²SCAN is usually too narrow, so it needn't be nearer the real one than the gap without."], "caution": "Some of these results are doubtful; see the notes after them.", "values": {"electron_mass_mₑ": 0.69, "electron_masses_by_direction_mₑ": {"at 4° from b": 0.44, "at 11° from the normal to the bc plane": 0.7, "at 11° from the normal to the ab plane": 1.6}, "electron_density_of_states_mass_mₑ": 0.76, "effective_density_of_conduction_states_at_300_K_per_cm3": 1.7e+19, "conduction_bottom_at": "zone-boundary point k = (0, 0.5, 0)", "distance_to_the_next_conduction_band_eV": 1.02, "hole_mass_mₑ": 4.4, "hole_masses_by_direction_mₑ": {"at 9° from [01−1]": 2.9, "at 22° from [011]": 3.5, "at 11° from the normal to the bc plane": 16}, "hole_density_of_states_mass_mₑ": 7.3, "effective_density_of_valence_states_at_300_K_per_cm3": 4.9e+20, "valence_top_at": "near k = (−0.22, 0.43, 0.13)", "distance_to_the_next_valence_band_eV": 0.43}, "structure": {"cell": {"a": 5.268, "b": 5.542, "c": 7.574, "alpha": 84.32, "beta": 67.7, "gamma": 84.28}, "sites": [["Cs", "1a", 0, 0, 0], ["Pb", "2i", 0.402, 0.4793, 0.2761], ["Ga", "1b", 0, 0, 0.5], ["F", "2i", 0.0676, 0.2715, 0.6055], ["F", "2i", 0.2187, 0.7878, 0.6018], ["F", "2i", 0.2415, 0.4925, 0.0352], ["F", "2i", 0.3198, 0.0612, 0.2709]], "relaxed_in": "r²SCAN", "starting_structure": "a calculated one from the Alexandria database"}, "ground_state": {"method": "r²SCAN", "program": "dft", "energy_above_hull_meV_per_atom": 41, "magnetic_order": "none"}, "notes_on_the_results": {"notes": ["HSE06 puts the valence top at zone-boundary point k = (0, 0.5, 0), so the holes' masses may differ from these."], "on_the_method": {"known_error": "We have no test on bands as narrow as its holes', whose masses depend strongly on the functional, and whose real carriers often hop as small polarons."}}, "run_times": {"this_property": ["r²SCAN single point with band energies, 5 runs (12 atoms, 48 k-points): from 8 s (bands at 288 k-points) to 19 s (bands at 320 k-points) on 16 vCPUs (Intel Xeon), summing to 65 s.", "r²SCAN single point with band energies (12 atoms, 48 k-points, bands at 1 k-point): 6 s on 4 vCPUs (AMD EPYC).", "BoltzTraP2, band interpolation and Boltzmann transport (12 atoms, 2 bands, 662 irreducible k-points): 10 s on 4 vCPUs (Intel Xeon).", "Together these used 18 vCPU-minutes."]}}